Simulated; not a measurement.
{"formula": "K2TbIO6", "space_group": "Fm-3m", "property": "relaxed structure and formation energy", "method": {"name": "r²SCAN", "program": "our DFT code", "known_error": "On compounds of trivalent lanthanides with 4f in the core in our tests, it missed measured volumes by 1.5% and five formation enthalpies by 0.1 eV per atom on average. Its competing phases and elements may have used any of our builds. Put on one zero, their energies agreed within 0.13 meV per atom in nine of ten, but about one magnetic run in fifty ended in another state."}, "notes": ["A learned potential took the relaxation's first steps, and DFT finished it. No distortion of lower symmetry was looked for, except any that an order of spins or orbitals brings, so the crystal may be unstable against one.", "The values with spin–orbit coupling rest on a further run, with no atom moved. All the others leave it out.", "The hull is built from a list of measured and predicted phases of these elements, in the same method. Most of those were relaxed by a learned potential and then loosely by DFT, which in a few left the potential's cell as it was.", "Our list of phases has no other structure of this formula, so none was compared.", "Tb is calculated as trivalent, with its 4f electrons held in the core, so their moment and levels are left out. Its PAW file is pslibrary's, regenerated with an added f projector that was set by agreement with VASP.", "Holding 4f in the core leaves false steps in formation energy from one lanthanide to the next. In our tests against measurement, and relative to La₂O₃, the sesquioxides in plain r²SCAN are bound too weakly by 0.4 eV for each Pr, 0.25 for Nd and 0.1 for Sm, and too strongly by up to 0.1 for Tb to Er and 0.2 for Tm. Gd's and Lu's, with 4f in the valence, are 0.15 and 0.2 too weak on that scale. The steps are smaller in alloys. The energy above the hull mostly cancels these steps. A frozen 4f shell overstates the lanthanides' contraction. In our r²SCAN tests against measured cells, insulators' volumes were typically 2% too large with Pr or Nd and 1 to 2% too small with Dy to Tm, against 0.5% too large with Y, La or Lu. Tb's filled 4f level can really lie above the anions' bands, and narrow the gap greatly. Tb₂O₃'s measured optical gap is 3.8 eV (quoted by Gillen et al., arXiv:1208.0503), while in our test HSE06 gave 5.1 with Tb's 4f shell frozen.", "The gap in r²SCAN is usually too narrow, unless a real 4f level lies inside it.", "Its values with spin–orbit coupling are our DFT code's without it, plus the changes that VASP finds in r²SCAN, since our DFT code can't add it with our PAW files that hold 4f electrons in the core."], "values": {"formation_energy_eV_per_atom": -1.891, "energy_above_hull_meV_per_atom": 0, "band_gap_eV": 3.08, "gap_is_direct": false, "least_direct_gap_eV": 3.11, "density_g_per_cm3": 5.44, "volume_Å3_per_atom": 14.04, "magnetic_order_without_4f_moments": "none", "formation_energy_with_spin_orbit_eV_per_atom": -1.881, "band_gap_with_spin_orbit_eV": 3.07, "least_direct_gap_with_spin_orbit_eV": 3.11, "dimensions_of_bonding": 3, "is_polar": false, "nearest_neighbours_Å": {"I–O": 1.88, "Tb–O": 2.25, "K–O": 2.92}, "neighbours": {"K": "12 O at 2.92 Å [KO₁₂ cuboctahedron]", "Tb": "6 O at 2.25 Å [TbO₆ octahedron]", "I": "6 O at 1.88 Å [IO₆ octahedron]", "O": "1 I at 1.88 Å, 1 Tb at 2.25 Å and 4 K at 2.92 Å"}, "shortest_distances_of_other_pairs_Å": {"K–Tb": 3.57}, "lowest_mixture_of_other_formulas": [{"formula": "K4I2O9", "space_group": "P6_3/mmc", "share_of_atoms": 0.375, "formation_energy_eV_per_atom": -1.098, "structure_is_from": "the Materials Project"}, {"formula": "Tb6IO12", "space_group": "R-3", "share_of_atoms": 0.317, "formation_energy_eV_per_atom": -3.175, "structure_is_from": "Alexandria"}, {"formula": "K3IO5", "space_group": "P3_121", "share_of_atoms": 0.3, "formation_energy_eV_per_atom": -1.256, "structure_is_by_analogy": true}, {"formula": "O2", "space_group": "C2/m", "share_of_atoms": 0.008, "formation_energy_eV_per_atom": -0.028, "structure_is_from": "the Materials Project"}], "energy_above_that_mixture_meV_per_atom": -96}, "structure": {"cell": {"a": 8.25}, "sites": [["K", "8c", 0.25, 0.25, 0.25], ["Tb", "4a", 0, 0, 0], ["I", "4b", 0.5, 0.5, 0.5], ["O", "24e", 0.2723, 0, 0]], "relaxed_in": "r²SCAN", "before_relaxation": {"source": "a calculated one from the Alexandria database", "space_group": "Fm-3m", "cell": {"a": 8.336}, "sites": [["K", "8c", 0.25, 0.25, 0.25], ["Tb", "4a", 0, 0, 0], ["I", "4b", 0.5, 0.5, 0.5], ["O", "24e", 0.2715, 0, 0]]}}, "notes_on_the_results": {"notes": ["Through its 6 O, Tb shares corners with 6 I. Through its 6 O, I shares corners with 6 Tb. That count leaves out K.", "The formation energy is relative to bcc K, hcp Tb (taken without spin, though weak 5d moments would lower that metal by about 20 meV per atom in r²SCAN with 4f frozen), solid I₂ and O₂ molecules.", "The relaxed crystal is itself among the listed phases, one from Alexandria.", "No moments survive from a start with parallel spins.", "The band gap is indirect, from Γ to X. The least direct gap lies at X.", "In VASP's r²SCAN, the gap with spin–orbit coupling is 3.02 eV, against 3.03 eV without it."]}, "run_times": {"relaxation_and_ground_state": ["The learned potential PET-OMat, first guess at the structure, which DFT may not use (10 atoms): 8 s on 4 vCPUs (Intel Xeon).", "Our DFT code, r²SCAN single point, 2 runs (10 atoms): 9 s (7×7×7 k-mesh) and 11 s (4×4×4 k-mesh, spin-polarised) on 4 vCPUs (Intel Xeon).", "Our DFT code, r²SCAN relaxation (10 atoms, 4×4×4 k-mesh, 4 steps): 9 s on 4 vCPUs (Intel Xeon).", "Our DFT code, r²SCAN single point with band energies, 2 runs (10 atoms, 4×4×4 k-mesh): 8 s (bands at 12 k-points) and 11 s (bands at 33 k-points) on 4 vCPUs (Intel Xeon)."]}}